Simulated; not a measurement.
{"formula": "PON", "space_group": "Cc", "property": "Seebeck coefficient against doping and temperature", "of": {"carriers": "holes"}, "method": {"name": "Boltzmann equation at a constant relaxation time, on HSE06's bands with spin–orbit coupling, as our own script fitted them to its levels and r²SCAN's", "program": "The DFT code and BoltzTraP2 26.3.1", "known_error": "In our only tests with gaps over 1 eV in r²SCAN, on three oxides and TiCoSb, whose gaps reach 2.2 eV, it fell short of all 14 measured coefficients, typically by a third."}, "notes": ["BoltzTraP2 interpolated the bands from 319 k-points that symmetry leaves distinct, and misses further points near the edges by about 1 meV.", "Each mass is that of one parabolic band with as many holes and the same conductivity or Seebeck coefficient.", "The values without an axis are for grains of all orientations side by side. In so low a symmetry the axes are the conductivity's principal ones, which are found anew at each doping and temperature.", "While one sign of carrier conducts, the coefficient depends on how the relaxation time changes with energy, and not on its length. The second set of values has scattering in proportion to the density of states, which in doped crystals missed measurements by more, nearly always falling short, and sometimes had the wrong sign.", "Doping only moves the Fermi level in the static crystal's bands, which is crude at 10²¹ per cm³. Phonon drag and polarons are left out, and whether the crystal can be so doped or so heated isn't calculated.", "The remaining notes are on the crystal's structure and ground state.", "The gap in r²SCAN is typically 20 to 30% too narrow, by our tests."], "values": {"net_doping_per_cm3": [1e+18, 1e+19, 1e+20, 1e+21], "seebeck_coefficient_microvolt_per_K": {"300 K": [572, 375, 190, 83], "600 K": [691, 493, 301, 145], "900 K": [761, 562, 367, 188]}, "seebeck_coefficient_with_scattering_by_density_of_states_microvolt_per_K": {"300 K": [511, 314, 133, 8], "600 K": [605, 407, 215, 63], "900 K": [671, 473, 278, 109]}, "seebeck_coefficient_by_axis_microvolt_per_K": {"best conducting": {"300 K": [575, 378, 194, 88], "600 K": [698, 500, 308, 151], "900 K": [768, 569, 374, 193]}, "second": {"300 K": [563, 366, 180, 70], "600 K": [672, 474, 282, 129], "900 K": [741, 543, 348, 172]}, "third": {"300 K": [566, 368, 182, 66], "600 K": [670, 472, 279, 119], "900 K": [731, 533, 337, 157]}}, "conductivity_over_relaxation_time_1e18_per_ohm_m_s": {"300 K": [0.02, 0.2, 2.0, 16], "600 K": [0.018, 0.18, 1.7, 15], "900 K": [0.015, 0.15, 1.5, 14]}, "conductivity_over_relaxation_time_by_axis_1e18_per_ohm_m_s": {"best conducting": {"300 K": [0.044, 0.44, 4.3, 38], "600 K": [0.04, 0.4, 3.9, 36], "900 K": [0.035, 0.35, 3.5, 33]}, "second": {"300 K": [0.011, 0.11, 1.0, 7.1], "600 K": [0.0085, 0.085, 0.82, 6.4], "900 K": [0.0067, 0.067, 0.66, 5.6]}, "third": {"300 K": [0.0066, 0.065, 0.63, 4.3], "600 K": [0.0051, 0.051, 0.49, 3.7], "900 K": [0.0039, 0.039, 0.38, 3.1]}}, "fermi_level_below_the_valence_band_top_eV": {"300 K": [-0.11, -0.05, 0.03, 0.16], "600 K": [-0.28, -0.16, -0.03, 0.13], "900 K": [-0.48, -0.3, -0.12, 0.09]}, "conductivity_mass_in_electron_masses": {"300 K": [1.4, 1.4, 1.4, 1.7], "600 K": [1.6, 1.6, 1.6, 1.9], "900 K": [1.8, 1.8, 1.9, 2.0]}, "seebeck_mass_in_electron_masses": {"300 K": [1.8, 1.8, 1.9, 2.9], "600 K": [2.3, 2.3, 2.4, 2.9], "900 K": [2.6, 2.6, 2.7, 2.9]}, "highest_power_factor_over_relaxation_time_1e10_W_per_m_K2_s": {"300 K": 11, "600 K": 32, "900 K": 49}, "doping_at_that_power_factor_per_cm3": {"300 K": 1e+21, "600 K": 1e+21, "900 K": 1e+21}, "seebeck_coefficient_at_that_power_factor_microvolt_per_K": {"300 K": 83, "600 K": 145, "900 K": 188}, "with_a_coefficient_of_at_least_100_microvolt_per_K": {"highest_power_factor_over_relaxation_time_1e10_W_per_m_K2_s": {"300 K": 9.1}, "doping_at_that_power_factor_per_cm3": {"300 K": 5e+20}, "seebeck_coefficient_at_that_power_factor_microvolt_per_K": {"300 K": 100}}, "gap_of_these_bands_eV": 6.71}, "structure": {"cell": {"a": 6.555, "b": 6.573, "c": 4.619, "beta": 130.81}, "sites": [["P", "4a", 0, 0.1399, 0], ["O", "4a", 0.0717, 0.0609, 0.7476], ["N", "4a", 0.1921, 0.3201, 0.2515]], "relaxed_in": "r²SCAN", "starting_structure": "a calculated one from the Alexandria database"}, "ground_state": {"method": "r²SCAN", "program": "dft", "energy_above_hull_meV_per_atom": 0, "magnetic_order": "none"}, "notes_on_the_results": {"notes": ["The bands are r²SCAN's, corrected by a fit to HSE06's own levels at 72 k-points. Near the edges the fit misses a point that is left out of it by about 1 meV, on average.", "The bands have a gap of 6.71 eV, against a gap of 5.77 eV in r²SCAN with spin–orbit coupling.", "Within 0.3 eV of their top, the valence bands have maxima at the zone-boundary point k = (0, 1, 0) (one valley). Here k is in the reciprocal axes of the conventional cell. Valleys with a barrier of under 15 meV between them count as one.", "The highest power factor is sought among the dopings of 10¹⁷ to 10²¹ per cm³ that give the coefficient the carriers' own sign, and leave the Fermi level within 0.5 eV of the gap. At 300, 600 and 900 K it is still rising at one of those limits. At 300 K its coefficient is under 100 μV/K in size, so the carriers' own conduction of heat would leave a poor thermoelectric."]}, "run_times": {"this_property": ["r²SCAN+SOC single point with band energies, 2 runs (6 atoms, 5×5×5 k-mesh): 7 s (bands at 150 k-points) and 11 s (bands at 197 k-points) on 16 vCPUs (AMD EPYC).", "r²SCAN+SOC single point with band energies, 2 runs (6 atoms, 5×5×5 k-mesh): 19 s (bands at 12 k-points) and 21 s (bands at 24 k-points) on 4 vCPUs (Intel Xeon).", "Gaussian-process model of a hybrid's correction to the bands, 3 runs: 1 to 2 s each on 4 vCPUs, summing to 4 s.", "HSE06+SOC single point with band energies, 2 runs (6 atoms, 4×4×4 k-mesh, light settings): 14 s (bands at 20 k-points) and 20 s (bands at 28 k-points) on 16 vCPUs (AMD EPYC).", "BoltzTraP2, band interpolation and Boltzmann transport (6 atoms, 8 bands, 319 irreducible k-points): 8 s on 4 vCPUs (Intel Xeon).", "BoltzTraP2, band interpolation and search for valleys (6 atoms, 8 bands, 319 irreducible k-points): 2 s on 4 vCPUs (AMD EPYC).", "Together these used 17 vCPU-minutes."]}}